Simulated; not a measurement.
{"formula": "Zr6NiP2", "space_group": "P-62m", "property": "orbital make-up of the electronic states", "method": {"name": "r²SCAN, with Löwdin's projections of the states", "program": "our DFT code", "known_error": "In our tests on 61 crystals, our DFT code and VASP agreed within 0.05 eV on a centre and 1 point on a share nine times in ten, but another choice of orbitals often changes a share by 10 to 60% of itself, and typically moves a centre by 0.1 eV, or by 0.3 for an early metal's d and 0.7 for a metal's p."}, "notes": ["Our DFT code projects the states on free atoms' orbitals, made orthogonal by Löwdin's method, and our own script averages over energy, so counts and shares are approximate.", "A shell's centre is the mean energy of the middle 80% of its filled states, over all its element's atoms, and its marks are the means around their 10% and 90% points. Its count includes its share of the bonds, so a formally empty shell has one too.", "Energies are from the Fermi level, and states are counted down to −12 eV, or −17 for Zr 4d and P 3p. A shell may have gaps between its marks, so its centre is a mean and needn't be a level. Weight in a distant band can pull a mark far out, and the centre too.", "Densities of states are of both spins, and are converged to about 5%, except beside narrow peaks and in dips. Those at the Fermi level are averaged over about 0.1 eV, so beside a steep edge they take in its tail.", "The rest of the states lies in shells that aren't named, such as most elements' outer s, or in no orbital, as between the atoms. Most metals' empty p shells aren't projected on, so their neighbours' counts and shares take in part of that weight."], "values": {"filled_shells": {"Zr 4d": {"electrons_per_atom": 3.1, "centre_eV": -1.8, "lower_mark_eV": -4.7, "upper_mark_eV": -0.3}, "Ni 3d": {"electrons_per_atom": 8.7, "centre_eV": -2.7, "lower_mark_eV": -3.2, "upper_mark_eV": -1.5}, "P 3p": {"electrons_per_atom": 3.8, "centre_eV": -3.85, "lower_mark_eV": -5.1, "upper_mark_eV": -1.9}}, "states_at_the_fermi_level_per_eV_per_atom": 0.73, "mean_states_per_eV_per_atom_in_ranges_from_the_fermi_level": {"−1.5 to 0 eV": 0.98, "−0.3 to 0 eV": 1.0, "0 to 0.3 eV": 0.67, "0 to 1.5 eV": 0.61}, "shares_at_the_fermi_level_percent": {"Zr 4d": 77, "Ni 3d": 7, "P 3p": 3, "the rest": 14}, "states_at_the_fermi_level_per_eV_per_atom_of_its_element": {"Zr 4d": 0.84, "Ni 3d": 0.43, "P 3p": 0.098}}, "structure": {"cell": {"a": 7.337, "c": 3.605}, "sites": [["Zr", "3f", 0.4169, 0, 0], ["Zr", "3g", 0.7487, 0, 0.5], ["Ni", "1a", 0, 0, 0], ["P", "2d", "1/3", "2/3", 0.5]], "relaxed_in": "r²SCAN", "starting_structure": "a calculated one from the Alexandria database"}, "ground_state": {"method": "r²SCAN", "program": "our DFT code", "energy_above_hull_meV_per_atom": 43, "magnetic_order": "none"}, "notes_on_the_results": {"notes": ["Within 1.5 eV of the Fermi level the density of states, per eV and atom and averaged over about 0.1 eV, is highest (1.29) at −0.90 eV. It stays above half of that from −1.58 to +0.23 eV, which reaches beyond those 1.5 eV. Within 1.5 eV of the Fermi level it is lowest (0.45) at +0.55 eV."]}, "run_times": {"this_property": ["Our DFT code, r²SCAN single point with density of states (9 atoms, 360 k-points, 2,178-point k-mesh for the density of states): 22 s on 16 vCPUs (AMD EPYC)."]}}